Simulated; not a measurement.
{"material": "amorphous SiO₂/largely crystalline HfO₂ with an oxide layer of 75% Ti and 25% Tc", "family": "dipole layers between amorphous silica and largely crystalline hafnia", "design": {"dopant": "Tc", "codopant": "Ti", "share": 75}, "added_cations_1e14_per_cm2": {"Tc": 1.81, "Ti": 5.44}, "method": "Learned potentials made this structure. NEP89 quenched the two films, and PET-MAD relaxed them, and then, with every mass set to 25 u, melted the middle of the stack at 5000 K, held it at 3200 K for 4.5 ps, cooled it to 1400 K in 9 ps and then to 100 K, and relaxed it. r²SCAN at 500 eV (PAW, Γ point, dipole correction) then relaxed it for up to 12 steps, towards 0.12 eV/Å. Atoms tagged 0 stayed where the potentials put them, and those tagged 2 moved as one body. The undoped stacks' and crystalline oxides' values were calculated beforehand in the DFT code, with the same PAW files. A threshold shift is the vacuum step of a blank, which is the same stack with a layer of HfO₂, less this stack's. In trials with Tc alone, no chain of bonds joined the silica to the hafnia in 8 of 11 cells. The shift of such a cell is that of two separate faces with the oxide between them, and not of a bonded gate stack.", "check_against_measurements": "This method missed its check: for six elements, differences between mean shifts were 0.32 V off, where 0.25 was allowed and predicting no change gives 0.44. That supports a large change's direction, and not its size. The other quantities are unchecked. No measured shift was compared for Tc. Measured with Ti alone, in other stacks: about +0.25 V for 1 nm of its oxide (Maeng et al., Applied Physics Letters 96, 082905, 2010).", "limits": "There is no silicon channel, gate metal or fixed charge, and the layer was put at the interface by hand. The potentials have no explicit long-range electrostatics. PET-MAD's energies favour large dipoles more than r²SCAN's do, so it probably exaggerates differences between layers. The slab's free faces can set its gap. The melt's height is fixed by an assumed volume for each oxide, which the added thickness mostly repeats.", "note": "This is one small glass. Its step scatters from glass to glass by 0.6 to 1.2 V, depending on the layer, so only the mean of many is a prediction. A state's shares are as the DFT code divides it among the atoms, and another division would give other shares.", "zero_of_the_shifts": "The blank only adds HfO₂ to HfO₂, which should shift nothing, yet its vacuum step lies 0.26 ± 0.05 V from that of the stack with no layer, for an unknown cause. So the zero of these shifts is unsure by about that much, and those from the blank were mostly more negative than the measured ones.", "threshold_shift_of_all_cells_V": {"mean": -0.349, "standard_error": 0.079, "cells": 114, "mean_from_the_stack_with_no_layer": -0.101}, "r2SCAN": {"vacuum_step_hafnia_less_silica_eV": -0.921, "slab_gap_eV": 0.862, "highest_filled_state_shares": {"Si": 0.0, "O": 0.95, "Hf": 0.05, "Ti": 0.0, "Tc": 0.0}, "lowest_empty_state_shares": {"Si": 0.0, "O": 0.46, "Hf": 0.01, "Ti": 0.04, "Tc": 0.5}, "threshold_shift_V": -0.862, "largest_force_left_eV_per_angstrom": 0.113, "dopants": {"Tc": {"effective_coordination_number": 4.05, "oxygen_bond_angstrom": 1.735, "share_of_its_oxygens_on_Si": 0.0, "share_of_its_oxygens_on_Hf": 0.38}, "Ti": {"effective_coordination_number": 4.09, "oxygen_bond_angstrom": 1.844, "share_of_its_oxygens_on_Si": 0.42, "share_of_its_oxygens_on_Hf": 0.46}}, "Si_O_Si_bridges": 41, "oxygens_on_one_Si": 14, "O_O_bonds": 0}, "structure_from_the_learned_potentials": {"cell_angstrom": [10.5, 10.5, 30.0], "elements": "Si Si Si O O Si O Si O O O O O Si O Si O Si O O O Si O O Si O O O O O Si Si Si O Si Si O Si O O O O Si O Si O O O O O Si Si O O O Si Si O O O Si O O Si O O O O O O O O O O Hf O Hf Hf Hf O O Hf O O O O O O Hf Hf O Hf Hf O O Hf Hf O O Hf Hf Hf O O O Hf O Hf O Hf Hf O O O O O Hf O O Hf O O O O O O O O O O Hf O O O O O Hf O O Hf O O O Hf O O O O O Ti Ti Ti O O O O O O O Tc O O Ti O O Ti O O Tc Ti O", "tags": "011111111000010101011101111100100011001111100111110000000001000010010111211122221121122112212122121221212111221211121122111121211211222121222221111111111111111111111111111", "positions_angstrom": [[6.223, 4.49, 6.617], [6.396, 4.568, 9.68], [8.335, 2.477, 10.786], [1.534, 1.947, 11.389], [7.591, 10.343, 17.38], [1.171, 5.621, 10.894], [0.975, 4.889, 9.47], [10.478, 9.313, 12.838], [6.579, 3.738, 15.89], [4.187, 0.811, 5.966], [7.568, 8.087, 6.068], [6.368, 3.982, 8.145], [7.666, 4.291, 5.869], [5.446, 8.821, 17.745], [9.73, 7.758, 7.549], [3.126, 1.608, 11.701], [4.166, 2.169, 8.16], [3.71, 4.137, 13.586], [9.373, 4.705, 7.803], [9.027, 2.486, 12.254], [3.125, 0.358, 12.749], [2.918, 9.247, 12.72], [4.89, 8.663, 6.421], [1.458, 8.875, 13.451], [8.746, 7.76, 14.554], [7.093, 6.038, 10.021], [7.244, 7.168, 14.389], [9.964, 6.834, 15.218], [3.679, 10.112, 8.26], [10.27, 10.38, 7.277], [7.269, 10.232, 9.57], [9.988, 9.17, 8.29], [6.169, 7.696, 6.877], [6.127, 0.39, 8.442], [6.333, 7.52, 10.064], [4.314, 5.742, 11.287], [9.416, 6.224, 5.519], [9.2, 7.764, 6.014], [9.562, 3.08, 9.906], [0.442, 4.698, 12.024], [4.172, 8.543, 13.454], [0.127, 9.57, 11.259], [1.179, 8.62, 10.462], [8.571, 9.499, 8.968], [10.389, 3.931, 8.816], [6.704, 9.05, 10.593], [7.81, 0.998, 10.419], [7.094, 3.476, 10.634], [0.6, 7.122, 10.733], [2.317, 4.793, 14.136], [9.216, 4.729, 6.173], [3.746, 9.859, 6.64], [6.428, 7.874, 8.5], [5.076, 3.48, 6.011], [2.205, 9.547, 6.099], [0.645, 10.102, 5.943], [0.906, 2.618, 6.274], [0.977, 9.071, 8.911], [0.717, 1.18, 5.471], [4.858, 4.698, 10.174], [3.995, 2.358, 6.54], [5.842, 6.102, 6.578], [2.51, 2.918, 6.148], [4.596, 0.791, 8.923], [4.12, 1.107, 10.468], [0.59, 2.769, 7.894], [10.373, 3.712, 5.597], [2.644, 8.821, 11.139], [10.183, 8.895, 5.248], [6.663, 8.515, 18.783], [3.59, 2.986, 12.408], [9.345, 8.197, 13.095], [9.741, 4.62, 22.93], [4.613, 5.308, 12.825], [0.766, 5.115, 15.329], [4.489, 6.663, 15.474], [0.992, 0.485, 23.223], [6.241, 8.393, 24.32], [2.737, 3.146, 24.322], [6.241, 9.867, 22.93], [4.604, 3.234, 21.027], [9.54, 1.772, 20.611], [6.241, 1.894, 22.737], [9.83, 8.455, 18.167], [8.334, 8.488, 20.506], [4.489, 1.85, 24.695], [0.991, 1.855, 24.695], [4.493, 0.683, 21.072], [6.076, 1.911, 20.593], [9.741, 3.148, 24.322], [2.742, 9.87, 22.936], [1.008, 4.76, 19.089], [6.238, 3.145, 24.321], [2.522, 3.503, 19.586], [0.991, 7.103, 24.695], [9.744, 8.397, 24.324], [2.809, 1.795, 20.647], [2.741, 1.897, 22.736], [3.997, 4.663, 17.356], [4.491, 0.483, 23.221], [4.489, 5.731, 23.215], [2.829, 7.404, 20.645], [6.244, 7.143, 22.733], [0.651, 0.018, 16.079], [7.987, 1.85, 24.693], [0.407, 8.466, 16.515], [10.108, 3.536, 19.828], [4.628, 2.802, 16.656], [7.992, 7.1, 24.688], [0.99, 5.736, 23.219], [10.035, 7.35, 20.644], [0.987, 4.297, 24.748], [7.718, 3.148, 20.492], [8.515, 1.423, 15.409], [6.28, 5.563, 19.339], [4.49, 4.291, 24.743], [4.414, 4.527, 19.514], [2.346, 0.631, 19.118], [9.747, 1.899, 22.738], [2.742, 8.395, 24.322], [4.55, 7.491, 17.928], [9.843, 6.011, 19.117], [0.591, 2.69, 14.212], [7.791, 0.717, 21.113], [7.989, 4.292, 24.744], [8.093, 5.98, 21.111], [9.743, 9.87, 22.935], [1.07, 5.871, 21.078], [8.926, 9.04, 15.556], [6.24, 4.617, 22.93], [6.21, 7.311, 20.536], [9.453, 0.475, 19.117], [4.492, 7.098, 24.688], [2.74, 7.146, 22.735], [9.752, 7.149, 22.736], [1.704, 6.668, 16.256], [7.99, 5.732, 23.217], [4.549, 8.382, 20.578], [2.738, 4.619, 22.933], [7.991, 0.481, 23.222], [4.493, 9.54, 24.747], [7.99, 9.542, 24.747], [0.993, 9.545, 24.752], [8.205, 4.793, 19.526], [6.935, 9.942, 14.142], [4.988, 7.178, 10.91], [1.147, 8.453, 20.537], [3.125, 1.604, 16.607], [0.931, 1.136, 21.172], [5.467, 7.815, 14.614], [0.304, 2.89, 12.392], [2.875, 0.061, 17.581], [2.694, 6.111, 18.984], [5.858, 8.89, 16.129], [2.725, 5.808, 11.174], [4.654, 10.185, 18.001], [5.897, 1.219, 15.866], [4.453, 5.93, 21.072], [4.415, 3.45, 14.817], [8.126, 4.156, 16.436], [10.109, 0.246, 13.468], [2.209, 8.87, 17.268], [10.331, 1.138, 14.984], [5.402, 2.766, 18.663], [8.506, 3.111, 17.731], [8.519, 9.473, 18.918], [9.24, 4.294, 15.108], [0.78, 4.346, 17.118], [7.241, 0.142, 15.668], [3.417, 6.417, 17.032], [7.985, 5.645, 17.256]]}, "structure_after_r2SCAN": {"cell_angstrom": [10.5, 10.5, 30.0], "elements": "Si Si Si O O Si O Si O O O O O Si O Si O Si O O O Si O O Si O O O O O Si Si Si O Si Si O Si O O O O Si O Si O O O O O Si Si O O O Si Si O O O Si O O Si O O O O O O O O O O Hf O Hf Hf Hf O O Hf O O O O O O Hf Hf O Hf Hf O O Hf Hf O O Hf Hf Hf O O O Hf O Hf O Hf Hf O O O O O Hf O O Hf O O O O O O O O O O Hf O O O O O Hf O O Hf O O O Hf O O O O O Ti Ti Ti O O O O O O O Tc O O Ti O O Ti O O Tc Ti O", "tags": "011111111000010101011101111100100011001111100111110000000001000010010111211122221121122112212122121221212111221211121122111121211211222121222221111111111111111111111111111", "positions_angstrom": [[6.223, 4.49, 6.617], [6.416, 4.574, 9.678], [8.355, 2.482, 10.794], [1.577, 1.971, 11.388], [7.678, 10.437, 17.385], [1.19, 5.631, 10.885], [0.972, 4.898, 9.464], [10.592, 9.365, 12.838], [6.664, 3.784, 15.839], [4.187, 0.811, 5.966], [7.568, 8.087, 6.068], [6.368, 3.982, 8.145], [7.666, 4.291, 5.869], [5.522, 8.896, 17.737], [9.73, 7.758, 7.549], [3.163, 1.62, 11.701], [4.166, 2.169, 8.16], [3.773, 4.157, 13.57], [9.373, 4.705, 7.803], [9.063, 2.488, 12.253], [3.171, 0.364, 12.736], [3.005, 9.25, 12.693], [4.89, 8.663, 6.421], [1.554, 8.878, 13.444], [8.829, 7.849, 14.556], [7.113, 6.045, 10.022], [7.344, 7.222, 14.394], [10.051, 6.943, 15.226], [3.679, 10.112, 8.26], [10.27, 10.38, 7.277], [7.272, 10.243, 9.569], [9.988, 9.17, 8.29], [6.169, 7.696, 6.877], [6.127, 0.39, 8.442], [6.349, 7.526, 10.06], [4.337, 5.745, 11.264], [9.416, 6.224, 5.519], [9.2, 7.764, 6.014], [9.573, 3.081, 9.905], [0.475, 4.713, 12.026], [4.274, 8.576, 13.424], [0.223, 9.619, 11.261], [1.227, 8.632, 10.454], [8.571, 9.499, 8.968], [10.389, 3.931, 8.816], [6.722, 9.051, 10.59], [7.821, 1.008, 10.418], [7.12, 3.493, 10.64], [0.634, 7.141, 10.746], [2.395, 4.839, 14.123], [9.216, 4.729, 6.173], [3.746, 9.859, 6.64], [6.428, 7.874, 8.5], [5.076, 3.48, 6.011], [2.205, 9.547, 6.099], [0.645, 10.102, 5.943], [0.906, 2.618, 6.274], [0.977, 9.071, 8.911], [0.717, 1.18, 5.471], [4.876, 4.698, 10.156], [3.995, 2.358, 6.54], [5.842, 6.102, 6.578], [2.51, 2.918, 6.148], [4.596, 0.791, 8.923], [4.144, 1.113, 10.466], [0.59, 2.769, 7.894], [10.373, 3.712, 5.597], [2.704, 8.817, 11.118], [10.183, 8.895, 5.248], [6.715, 8.591, 18.793], [3.641, 2.984, 12.42], [9.429, 8.287, 13.102], [9.764, 4.642, 22.926], [4.664, 5.315, 12.792], [0.852, 5.211, 15.318], [4.6, 6.731, 15.462], [1.015, 0.507, 23.219], [6.264, 8.415, 24.316], [2.76, 3.169, 24.319], [6.264, 9.889, 22.927], [4.652, 3.267, 21.012], [9.58, 1.819, 20.608], [6.263, 1.917, 22.734], [9.896, 8.522, 18.151], [8.4, 8.52, 20.495], [4.512, 1.872, 24.692], [1.014, 1.877, 24.692], [4.52, 0.725, 21.058], [6.126, 1.926, 20.595], [9.763, 3.171, 24.319], [2.765, 9.892, 22.933], [1.051, 4.809, 19.09], [6.26, 3.168, 24.318], [2.576, 3.562, 19.579], [1.014, 7.125, 24.692], [9.767, 8.42, 24.32], [2.845, 1.85, 20.65], [2.764, 1.919, 22.733], [4.106, 4.727, 17.343], [4.513, 0.505, 23.218], [4.511, 5.754, 23.212], [2.862, 7.428, 20.643], [6.267, 7.166, 22.73], [0.761, 0.099, 16.079], [8.009, 1.872, 24.69], [0.497, 8.546, 16.529], [10.156, 3.57, 19.798], [4.725, 2.872, 16.65], [8.014, 7.122, 24.685], [1.013, 5.759, 23.216], [10.07, 7.372, 20.646], [1.01, 4.319, 24.745], [7.768, 3.172, 20.467], [8.601, 1.443, 15.374], [6.326, 5.628, 19.325], [4.512, 4.314, 24.74], [4.472, 4.557, 19.514], [2.415, 0.727, 19.08], [9.77, 1.922, 22.735], [2.764, 8.418, 24.318], [4.619, 7.573, 17.899], [9.868, 6.049, 19.098], [0.67, 2.742, 14.213], [7.821, 0.736, 21.087], [8.012, 4.315, 24.741], [8.13, 6.001, 21.105], [9.766, 9.892, 22.932], [1.113, 5.891, 21.05], [8.975, 9.142, 15.552], [6.263, 4.639, 22.926], [6.244, 7.35, 20.535], [9.526, 0.531, 19.106], [4.515, 7.12, 24.685], [2.762, 7.169, 22.732], [9.774, 7.171, 22.733], [1.815, 6.772, 16.209], [8.012, 5.754, 23.214], [4.584, 8.402, 20.563], [2.76, 4.642, 22.93], [8.013, 0.504, 23.219], [4.516, 9.562, 24.743], [8.012, 9.564, 24.744], [1.016, 9.568, 24.749], [8.24, 4.832, 19.523], [7.016, 9.986, 14.123], [5.001, 7.184, 10.89], [1.184, 8.467, 20.524], [3.222, 1.685, 16.565], [0.968, 1.179, 21.154], [5.572, 7.872, 14.608], [0.346, 2.901, 12.397], [2.947, 0.148, 17.557], [2.743, 6.172, 18.942], [5.983, 8.959, 16.129], [2.75, 5.8, 11.146], [4.727, 10.265, 17.967], [6.0, 1.26, 15.847], [4.481, 5.955, 21.061], [4.501, 3.502, 14.805], [8.188, 4.28, 16.392], [10.267, 0.317, 13.458], [2.274, 8.953, 17.291], [10.436, 1.198, 14.986], [5.487, 2.819, 18.642], [8.63, 3.233, 17.665], [8.582, 9.534, 18.922], [9.333, 4.392, 15.083], [0.876, 4.445, 17.089], [7.327, 0.186, 15.658], [3.494, 6.47, 17.038], [8.013, 5.769, 17.2]]}, "run_times": ["melt and quench of 2 cells with the learned potential PET-MAD, 64 runs (171 atoms): 2,274 to 5,690 s each on 4 vCPUs (AMD EPYC, Intel Xeon).", "r²SCAN relaxation, 128 runs (171 atoms): 137 to 883 s each on 16 vCPUs (AMD EPYC, Intel Xeon).", "HSE06 single point, 3 runs (171 atoms): 1,009 to 1,162 s each on 16 vCPUs (AMD EPYC)."]}